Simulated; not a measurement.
{"formula": "AcBiTiO6", "space_group": "P-31c", "property": "band gap", "method": {"name": "HSE06, without phonons or spin–orbit coupling, but for the values that name the coupling", "program": "dft", "known_error": "In our tests on 25 oxides of early transition metals to which it gave 2 to 4 eV, HSE06 missed the measured gap, mostly an edge of absorption, by 0.4 eV on average, and was usually too wide."}, "notes": ["HSE06's band edges were sought on its k-mesh, at points where the ground state's bands lie at or near their edges, and where its own levels pointed to a narrower gap. So a place that symmetry doesn't fix is usually taken from those bands, and is only rough.", "The change that spin–orbit coupling makes to the gap is from HSE06 made self-consistent with it.", "Coordinates of k are in the reciprocal axes of the conventional cell."], "structure": {"cell": {"a": 5.389, "c": 10.711}, "sites": [["Bi", "2c", "1/3", "2/3", 0.25], ["Ac", "2b", 0, 0, 0], ["Ti", "2d", "2/3", "1/3", 0.25], ["O", "12i", 0.0171, 0.3858, 0.6442]], "relaxed_in": "r²SCAN", "starting_structure": "a calculated one from the Alexandria database"}, "values": {"band_gap_eV": 3.33, "gap_type": "indirect, but nearly direct", "valence_top_at": "near k = (0.66, −0.31, 0.49)", "conduction_bottom_at": "Γ", "least_direct_gap_eV": 3.34, "least_direct_gap_at": "Γ", "band_gap_with_spin_orbit_eV": 3.31, "gap_type_with_spin_orbit": "direct, or nearly so", "least_direct_gap_with_spin_orbit_eV": 3.31}, "ground_state": {"method": "r²SCAN", "program": "dft", "energy_above_hull_meV_per_atom": 39, "band_gap_eV": 2.33, "band_gap_with_spin_orbit_eV": 2.35, "magnetic_order": "none"}, "run_times": {"this_property": ["HSE06 single point with band energies (18 atoms, 48 k-points, bands at 4 k-points): 40 s on 32 vCPUs (Intel Xeon).", "HSE06 single point with band energies (18 atoms, 18 k-points, bands at 2 k-points): 30 s on 16 vCPUs (Intel Xeon).", "HSE06+SOC single point with band energies (18 atoms, 18 k-points, bands at 2 k-points): 7.4 min on 32 vCPUs (Intel Xeon).", "Together these used 4.4 vCPU-hours."]}}